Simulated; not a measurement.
{"formula": "Cs2GeP2", "space_group": "Ibam", "property": "refractive index and optical absorption", "method": {"name": "r²SCAN+rVV10 by independent particles, moved to HSE06's gap, without excitons, local fields, phonons or spin–orbit coupling", "program": "dft", "known_error": "In our tests on 54 crystals with direct gaps over 1.2 eV, it missed the refractive index measured below the gap by 3% on average, while Abbe numbers were about a quarter too high, and absorption near the edge was often only half the measured."}, "notes": ["The onsets share the error of HSE06's gap. In our tests on 150 semiconductors to which it gave 1 to 4 eV, HSE06 missed the measured gap by 0.3 eV on average, and was up to about 1 eV too narrow in ionic ones.", "Coordinates of k are in the reciprocal axes of the conventional cell.", "The remaining notes are on the crystal's structure and ground state.", "The gap in r²SCAN+rVV10 is typically 20 to 30% too narrow, by our tests."], "values": {"refractive_index_at_long_wavelengths": 2.41, "electronic_permittivity": 5.81, "refractive_index_at_589_nm": 2.66, "refractive_index_at_589_nm_by_polarisation": {"along a": 2.5, "along b": 2.55, "along c": 2.91}, "birefringence_at_long_wavelengths": 0.302, "birefringence_at_589_nm": 0.416, "abbe_number": null, "onset_of_direct_absorption_at_1_per_μm_eV": 2.42, "onset_above_band_gap_eV": 0.51, "onset_of_direct_absorption_at_10_per_μm_eV": 2.61, "direct_absorption_at_589_nm_per_μm": 0, "efficiency_of_an_ideal_solar_cell_0.5_μm_thick_by_direct_absorption_percent": 10.6}, "structure": {"cell": {"a": 7.416, "b": 14.221, "c": 6.367}, "sites": [["Cs", "8j", 0.1633, 0.3519, 0], ["Ge", "4a", 0, 0, 0.25], ["P", "8j", 0.1587, 0.0903, 0]], "relaxed_in": "r²SCAN+rVV10", "starting_structure": "a calculated one from the Alexandria database"}, "ground_state": {"method": "r²SCAN+rVV10", "program": "dft", "energy_above_hull_meV_per_atom": 0, "magnetic_order": "none"}, "notes_on_the_results": {"notes": ["Every transition is moved up by 0.52 eV, which makes the least direct gap 2.39 eV, as in HSE06. The band gap in HSE06 is 1.91 eV, and without phonons nothing is absorbed between the two.", "The transition across r²SCAN+rVV10's least direct gap, at a point near k = (0.31, 0, 0.31), is weak: its Kane energy 2|p|²/m is 0.10 eV, as a mean over polarisations (0.27 along a, 0.00 along b and 0.02 along c). The first transition at that point whose mean Kane energy is 1 eV or more lies 1.42 eV higher.", "The polarisations' onsets lie close together: their spread, from where one reaches 1 per μm to where all do, is 0.04 eV.", "Up to 9 eV, the mean ε₂, smoothed by 0.1 eV, has peaks of 1.6 at 2.7 eV, 9.0 at 4.2 eV and 9.5 at 5.8 eV.", "The mean index rises by 0.3744 from 656 to 486 nm, for an Abbe number of 4.4, which doesn't count, since the crystal absorbs at or near those wavelengths.", "Sunlight (AM1.5G) offers 16.7 mA/cm² above the band gap of 1.91 eV, of which a film 500 nm thick on a mirror, with no reflection at its front, absorbs 7.2 by direct transitions. With only the radiative loss of a perfect absorber with that gap, a film's efficiency would be 10.6%. With so indirect a gap a real film also absorbs with a phonon's help, as silicon does, and could be far more efficient."]}, "run_times": {"this_property": ["HSE06 single point with band energies (10 atoms, 48 k-points, bands at 6 k-points): 16 s on 16 vCPUs (AMD EPYC).", "r²SCAN+rVV10 single point with independent-particle optics (10 atoms, 48 k-points, 100 bands, k·p interpolation between the k-points): 33 s on 4 vCPUs (AMD EPYC).", "r²SCAN+rVV10 single point with independent-particle optics (10 atoms, 48 k-points, 1 k-point for the optics, 21 empty bands): 18 s on 4 vCPUs (AMD EPYC).", "Together these used 7.7 vCPU-minutes."]}}